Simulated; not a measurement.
{"formula": "Ti2AuIn", "space_group": "Pmmn", "property": "electric field gradients and quadrupole couplings", "method": {"name": "r²SCAN", "program": "dft", "known_error": "These runs use the DFT code's usual PAW data, as the ground state did."}, "notes": ["The gradients are for atoms at rest. Vzz is the tensor's principal value of largest size. A coupling is the size of eQVzz/h, for the isotope's tabulated quadrupole moment Q (Stone, IAEA, INDC(NDS)-0833, 2021).", "Spin–orbit coupling is left out, which can move the gradients at and beside Au and In. In our tests it moved some heavy elements' by next to nothing, and Bi's in Bi₂Se₃ by over half.", "The gradients are those of the magnetic state, whose order, uneven filling of the orbitals or slight distortion can give a site a gradient or an asymmetry that the structure's symmetry forbids. Where it makes a site's atoms differ, the largest is given. An NQR line leaves out the hyperfine field of that order, which would split it.", "The remaining notes are on the crystal's structure and ground state.", "r²SCAN can give a metal moments that are too large, or that the real one lacks, and can choose the wrong order."], "caution": "Some of these results are doubtful; see the notes after them.", "values": {"sites": {"Ti": {"Vzz_1e21_V_per_m2": -1.46, "asymmetry": 0.13, "isotope": "49Ti", "quadrupole_coupling_size_MHz": 8.71, "highest_NQR_line_MHz": 1.86}, "Au": {"Vzz_1e21_V_per_m2": -8.35, "asymmetry": 0.83, "Vzz_axis": "along c", "isotope": "197Au", "quadrupole_coupling_size_MHz": 110, "highest_NQR_line_MHz": 61.3}, "In": {"Vzz_1e21_V_per_m2": 9.51, "asymmetry": 0.51, "isotope": "115In", "quadrupole_coupling_size_MHz": 177, "highest_NQR_line_MHz": 28.9}}}, "structure": {"origin_choice": 2, "cell": {"a": 4.688, "b": 5.975, "c": 5.143}, "sites": [["Ti", "4e", 0.25, 0.5013, 0.1553], ["Au", "2a", 0.25, 0.25, 0.6683], ["In", "2b", 0.25, 0.75, 0.6555]], "relaxed_in": "r²SCAN", "starting_structure": "a calculated one from the Open Quantum Materials Database"}, "ground_state": {"method": "r²SCAN", "program": "dft", "energy_above_hull_meV_per_atom": 0, "magnetic_order": "antiferromagnetic"}, "notes_on_the_results": {"notes": ["By Löwdin's projections in the DFT code, Au's d orbitals hold 9.56 electrons, and dxy + dx²−y² − (dxz + dyz)/2 − dz² is +0.01, with z along the axis of Vzz. These counts move charge from anions to cations, so they compare only between sites with like neighbours, and to about 0.03 electron. A positive imbalance makes Vzz more positive, but uneven p orbitals, which aren't counted, often outweigh it.", "The gradient at Au is less sure than the known error says. Those of linear gold(I) were 11 to 38% too small, and those of square-planar gold(III) up to 1.9 mm/s off, most of all where the measured one is near zero.", "At Ti and In, a coarser mesh of k-points may change the gradient by up to a quarter, or by 0.04 × 10²¹ V/m² where it is small.", "Where the asymmetry is near 1, Vzz's sign and axis say little."]}, "run_times": {"this_property": ["r²SCAN single point with electric field gradients (16 atoms, 660 k-points, spin-polarised): 2.3 min on 16 vCPUs (Intel Xeon).", "r²SCAN single point with electric field gradients on a coarser k-mesh as a check (16 atoms, 336 k-points, spin-polarised): 65 s on 16 vCPUs (Intel Xeon).", "r²SCAN single point (16 atoms, 336 k-points, spin-polarised): 47 s on 16 vCPUs (Intel Xeon).", "Together these used 66 vCPU-minutes."]}}